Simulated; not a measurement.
{"material": "HfH₂ on AlGaN₂(000-1)", "family": "contacts to nitride semiconductors", "design": {"semiconductor": "AlGaN2", "face": "(000-1)", "contact": "HfH2"}, "name": "HfH₂ on AlGaN₂(000-1)", "semiconductor": "AlGaN2", "semiconductor_face": "(000-1)", "contact": "HfH2", "contact_structure": "relaxed from COD 2310961", "contact_space_group": "I4/mmm", "spin": "none, so any magnetic order is left out", "terminating_element": null, "segregated_element": null, "method": "Periodic cells of alternating semiconductor and contact, each with two interfaces and its own orientation of the contact, which takes the strain. The learned potential PET-MAD chose each cell's endings and arrangement. Our DFT code then relaxed all but the semiconductor's middle in r²SCAN (PAW, 480 eV). A barrier joins r²SCAN's Fermi level to the bulk's HSE06 band edges through the electrostatic potential in that middle, with spin–orbit coupling in the valence edge. It is the named face's, and the interface energy is the mean of that face's and the opposite one's. The interface energy is against the bulk semiconductor and the strained contact, whose strain energy is the learned potential's, at the chemical potentials given, which are in the middle of any range that is left free, and against the pure element for any added atoms. That with no reservoir has each cell at the potentials that favour it least, of those that the two crystals allow with the difference between the two mixed elements held as given. A relaxation has settled once its forces are under 0.12 eV/Å and the next step promises under 0.03 eV, or once they are under 0.35 eV/Å and two steps have gained under 0.03 eV.", "check_against_measurements": {"summary": "This method failed its comparison with measurements on such contacts. Against published electron barriers of 13 contacts on GaN and AlN, it was 1.16 eV off (root mean square), though studies of n-type and p-type layers differ by more than that among themselves. Within one study, the difference between two contacts was 1.00 eV off, which is worse than the 0.42 eV of predicting none. AlGaN₂, BN, most compounds and interface energies are unchecked. That comparison came before the search was made to favour stoichiometric faces, and a rerun of most of its cases was still worse than predicting none. The calculated gaps of GaN and AlN are 3.15 and 5.61 eV, against a measured 3.43 (Liu et al., MRS Proceedings) and 6.02 (Physical Review B 82, 075208, 2010). So these values are this method's, and aren't known to be a real contact's.", "properties": {}}, "notes": ["across this face the ordered alloy is a stack of pure planes, and each face is tried with only three of its four endings, so which parent compound's layer the contact meets, and a surplus of up to a plane, needn't be a preference", "on this polar face the barrier is rough, as the potential's slope in the semiconductor's middle is followed in a straight line to the face", "every interface is clean and at 0 K; the search lets the outer 3 to 4 Å of each crystal mix, which for a reactive metal can take up most or all of the contact, as that may be only 11 Å thick", "the search is short and can miss the lowest arrangement, and the barriers have no image lowering or band bending", "the k-mesh is shifted to leave out the zone's centre, so states at a band's very edge aren't sampled; a negative barrier means that the Fermi level lies in the band, and its size is rough", "VASP supplied the band edges' small steps from the k-mesh to the true extrema, and the spin–orbit shift", "the two mixed elements' chemical potentials differ as the energies of formation of AlN and GaN do, or as nearly as the contact allows", "in choosing the cells, any more or less N than a stoichiometric face has was priced at whichever end of the semiconductor's range of chemical potentials favours it least", "AlGaN₂ is an ordered crystal, which stands for the alloy with equal parts", "the search could add or remove outer atoms, so the element that meets the contact needn't be the one that usually ends this face"], "caution": "Some of these results are doubtful; see the notes after them.", "electron_barrier_eV": 1.52, "hole_barrier_eV": 2.67, "hse06_band_gap_eV": 4.18, "interface_energy_J_per_m2": 1.06, "interface_energy_with_no_reservoir_J_per_m2": 1.57, "values_are": "means over the cells", "cells_without_a_result": 0, "barrier_standard_error_eV": 0.16, "barrier_standard_error_is": "from these cells' scatter", "chemical_potentials_against_the_elements_eV": {"Al": -2.6, "Ga": -0.65, "N": -0.65, "Hf": -0.8, "H": -0.4}, "cells": [{"contact_face": "(100)", "contact_strains_percent": [-1.3, -6.9], "area_angstrom2": 68.5, "formula": "H80Al32Ga33Hf41N69", "electron_barrier_eV": 1.21, "hole_barrier_eV": 2.98, "interface_energy_J_per_m2": 0.86, "rough_electron_barrier_at_the_opposite_face_eV": 1.54, "k_mesh": [6, 2, 1], "largest_force_eV_per_angstrom": 0.118, "relaxation_settled": true, "thickest_mixed_layer_angstrom": 0.6, "contact_atoms": 121, "contact_atoms_over_3.6_angstrom_from_the_semiconductors": 88, "structure_from_the_learned_potential": {"lattice_angstrom": [[4.718, 2.724, 0.0], [-6.291, 10.896, 0.0], [-0.683, -2.428, 36.883]], "species": ["H", "H", "H", "H", "H", "H", "H", "Hf", "Hf", "Hf", "H", "Hf", "H", "Hf", "H", "H", "H", "H", "H", "H", "H", "H", "H", "H", "Hf", "Hf", "Hf", "Hf", "Hf", "Ga", "Hf", "H", "N", "N", "N", "N", "N", "Ga", "Ga", "N", "Ga", "Ga", "Ga", "N", "N", "Ga", "N", "N", "N", "Ga", "N", "N", "Ga", "Al", "Al", "Al", "Al", "Al", "Al", "Al", "Al", "N", "N", "N", "N", "N", "N", "N", "N", "Ga", "Ga", "Ga", "Ga", "Ga", "Ga", "Ga", "Ga", "N", "N", "N", "N", "N", "N", "N", "N", "Al", "Al", "Al", "Al", "Al", "Al", "Al", "Al", "N", "N", "N", "N", "N", "N", "N", "N", "Ga", "Ga", "Ga", "Ga", "Ga", "Ga", "Ga", "Ga", "N", "N", "N", "N", "N", "N", "N", "N", "Al", "Al", "Al", "Al", "Al", "Al", "Al", "Al", "N", "N", "N", "N", "N", "N", "N", "N", "Ga", "Ga", "Ga", "Ga", "Ga", "Ga", "Ga", "Ga", "N", "N", "N", "N", "N", "N", "N", "N", "Al", "Al", "Al", "Al", "Al", "Al", "Al", "Al", "N", "N", "N", "N", "N", "N", "N", "N", "Hf", "Hf", "Hf", "H", "H", "H", "H", "Hf", "H", "Hf", "H", "H", "H", "H", "H", "H", "H", "H", "H", "H", "Hf", "Hf", "H", "Hf", "Hf", "H", "Hf", "H", "H", "H", "H", "H", "H", "H", "H", "Hf", "Hf", "Hf", "Hf", "Hf", "H", "H", "H", "H", "H", "H", "H", "H", "H", "H", "Hf", "Hf", "Hf", "Hf", "Hf", "H", "H", "H", "H", "H", "H", "H", "H", "H", "H", "Hf", "Hf", "Hf", "Hf", "Hf", "H", "H", "H", "H", "H", "H", "H", "H", "H", "H", "Hf", "Hf", "Hf", "Hf", "Hf", "H", "H", "H", "H", "H"], "cartesian_positions_angstrom": [[-1.038, 9.666, -13.918], [0.303, 1.178, -13.735], [1.603, 7.638, -13.662], [-1.031, 4.676, -13.658], [-1.815, 11.616, -13.637], [-3.939, 11.843, -13.624], [1.16, 4.667, -13.588], [3.601, 2.479, -13.539], [0.102, 6.323, -13.461], [-3.693, 6.772, -13.492], [-2.264, 8.163, -13.482], [-3.1, 10.019, -13.507], [-4.506, 8.602, -13.413], [-0.045, 3.0, -13.07], [1.9, 2.991, -12.486], [0.104, 8.05, -12.341], [-2.014, 6.42, -12.315], [3.892, 3.975, -12.194], [1.296, 6.455, -11.916], [0.147, 4.722, -11.966], [-2.723, 12.674, -11.765], [-1.947, 10.168, -11.829], [-4.52, 10.188, -11.911], [-1.339, 3.442, -11.609], [2.098, 4.733, -11.592], [-1.595, 8.084, -11.021], [-4.711, 8.21, -10.868], [-0.122, 0.219, -10.545], [-3.066, 5.366, -10.77], [0.981, 2.687, -10.116], [-3.276, 11.048, -10.563], [1.687, 6.313, -9.68], [-0.018, 9.048, -9.935], [2.831, 3.674, -9.875], [-1.639, 6.416, -9.881], [-3.124, 9.088, -9.877], [-1.548, 11.888, -9.814], [3.084, 3.661, -7.889], [-1.553, 6.356, -7.962], [-3.153, 10.888, -7.297], [-0.01, 9.076, -7.939], [-3.129, 9.053, -7.898], [-1.558, 11.812, -7.841], [-3.145, 5.45, -7.308], [4.7, 2.756, -7.302], [1.575, 6.348, -7.906], [1.582, 2.701, -7.211], [3.146, 5.468, -7.288], [0.007, 5.422, -7.334], [1.564, 0.928, -7.974], [0.008, 10.885, -7.276], [-1.56, 8.161, -7.277], [0.015, 3.589, -8.021], [0.006, 10.889, -5.365], [-3.155, 10.896, -5.37], [1.576, 8.171, -5.384], [-1.565, 8.164, -5.373], [3.151, 5.458, -5.371], [0.003, 5.437, -5.397], [-0.003, 0.015, -5.372], [1.574, 2.722, -5.34], [-1.574, 11.806, -4.838], [-4.72, 11.797, -4.808], [0.004, 9.075, -4.82], [-3.142, 9.078, -4.824], [1.568, 6.355, -4.834], [-1.569, 6.347, -4.831], [3.148, 3.641, -4.814], [-0.001, 3.636, -4.813], [-1.573, 11.804, -2.846], [-4.718, 11.804, -2.846], [0.0, 9.08, -2.846], [-3.145, 9.08, -2.846], [1.573, 6.356, -2.846], [-1.573, 6.356, -2.846], [3.145, 3.632, -2.846], [0.0, 3.632, -2.846], [0.0, 10.896, -2.178], [-3.145, 10.896, -2.178], [1.573, 8.172, -2.178], [-1.573, 8.172, -2.178], [3.145, 5.448, -2.178], [0.0, 5.448, -2.178], [0.0, 0.0, -2.178], [1.573, 2.724, -2.178], [0.0, 10.896, -0.286], [-3.145, 10.896, -0.286], [1.573, 8.172, -0.286], [-1.573, 8.172, -0.286], [3.145, 5.448, -0.286], [0.0, 5.448, -0.286], [0.0, 0.0, -0.286], [1.573, 2.724, -0.286], [-1.573, 11.804, 0.286], [-4.718, 11.804, 0.286], [0.0, 9.08, 0.286], [-3.145, 9.08, 0.286], [1.573, 6.356, 0.286], [-1.573, 6.356, 0.286], [3.145, 3.632, 0.286], [0.0, 3.632, 0.286], [-1.573, 11.804, 2.252], [-4.718, 11.804, 2.252], [0.0, 9.08, 2.252], [-3.145, 9.08, 2.252], [1.573, 6.356, 2.252], [-1.573, 6.356, 2.252], [3.145, 3.632, 2.252], [0.0, 3.632, 2.252], [0.0, 10.896, 2.919], [-3.145, 10.896, 2.919], [1.573, 8.172, 2.919], [-1.573, 8.172, 2.919], [3.145, 5.448, 2.919], [0.0, 5.448, 2.919], [0.0, 0.0, 2.919], [1.573, 2.724, 2.919], [-0.003, 10.893, 4.787], [-3.155, 10.899, 4.804], [1.585, 8.171, 4.804], [-1.562, 8.17, 4.79], [3.149, 5.444, 4.817], [0.012, 5.444, 4.816], [-0.014, 0.008, 4.801], [1.569, 2.731, 4.81], [-1.572, 11.809, 5.367], [-4.738, 11.813, 5.385], [0.008, 9.078, 5.386], [-3.144, 9.065, 5.353], [1.584, 6.359, 5.413], [-1.561, 6.361, 5.392], [3.134, 3.632, 5.436], [-0.002, 3.627, 5.427], [-3.148, 9.046, 7.273], [-1.58, 11.817, 7.298], [1.518, 0.922, 7.325], [0.027, 9.088, 7.324], [-1.538, 6.383, 7.332], [1.604, 6.371, 7.368], [-0.002, 3.609, 7.391], [3.121, 3.626, 7.412], [-3.174, 10.871, 7.856], [0.016, 5.449, 8.015], [-0.012, 10.902, 8.001], [-1.557, 8.216, 8.019], [-3.102, 5.487, 8.029], [-1.586, 13.598, 8.064], [1.559, 2.698, 8.119], [3.136, 5.446, 8.121], [-3.23, 10.821, 9.654], [0.051, 5.461, 9.86], [-0.119, 10.904, 9.856], [-1.548, 8.289, 9.882], [-2.998, 5.546, 9.894], [-1.566, 13.518, 9.958], [3.108, 5.468, 10.026], [1.578, 2.633, 10.03], [-1.752, 11.647, 10.461], [-1.428, 6.535, 10.53], [1.522, 6.489, 10.534], [-4.662, 11.65, 10.548], [-3.226, 9.057, 10.527], [0.006, 3.661, 10.594], [3.169, 3.597, 10.611], [0.123, 9.115, 10.599], [0.107, 7.219, 12.124], [-3.145, 11.018, 12.289], [-3.567, 7.69, 12.357], [-3.023, 5.78, 12.649], [2.99, 5.363, 12.701], [-4.464, 9.485, 12.674], [2.309, 1.886, 12.734], [-0.17, 3.903, 12.71], [0.371, 1.986, 12.732], [3.54, 3.439, 12.695], [-2.264, 9.22, 12.654], [-1.883, 12.548, 12.719], [1.002, 5.512, 12.794], [-1.027, 5.685, 12.756], [-0.194, 8.991, 12.927], [-4.138, 11.075, 14.256], [0.004, 10.558, 14.256], [-2.205, 10.926, 14.259], [-0.63, 7.28, 14.304], [1.286, 7.146, 14.353], [-5.519, 9.62, 14.314], [-2.034, 5.845, 14.383], [-2.799, 7.659, 14.312], [2.037, 5.337, 14.435], [1.361, 1.973, 14.43], [-1.287, 4.031, 14.446], [-1.403, 9.114, 14.35], [-0.022, 0.532, 14.443], [0.688, 3.842, 14.542], [2.712, 3.47, 14.528], [-4.549, 9.557, 16.141], [2.376, 1.925, 16.223], [3.02, 5.197, 16.251], [-1.064, 5.761, 16.201], [-0.439, 9.015, 16.169], [-3.796, 7.742, 16.105], [-3.172, 11.001, 16.104], [3.753, 3.364, 16.237], [-0.337, 3.93, 16.25], [0.314, 7.201, 16.139], [-3.039, 5.931, 16.177], [-2.421, 9.188, 16.155], [-1.791, 12.444, 16.157], [0.395, 2.099, 16.25], [1.04, 5.374, 16.236], [-2.825, 7.649, 17.92], [-2.194, 10.916, 17.928], [0.019, 0.557, 18.02], [0.653, 3.826, 18.019], [1.278, 7.102, 17.941], [-2.075, 5.834, 17.958], [-1.448, 9.096, 17.94], [-5.528, 9.634, 17.95], [1.394, 2.0, 18.001], [2.021, 5.277, 18.004], [-1.333, 4.013, 18.017], [-0.696, 7.279, 17.933], [-0.065, 10.54, 17.912], [-4.143, 11.081, 17.94], [2.768, 3.455, 18.024], [-1.101, 5.725, 19.736], [-0.47, 8.997, 19.733], [-4.551, 9.548, 19.741], [2.37, 1.907, 19.784], [2.997, 5.184, 19.789], [-0.349, 3.902, 19.798], [0.275, 7.178, 19.724], [-3.82, 7.724, 19.725], [-3.168, 10.982, 19.746], [3.737, 3.359, 19.83], [0.403, 2.078, 19.791], [1.012, 5.359, 19.763], [-3.068, 5.896, 19.717], [-2.422, 9.164, 19.741], [-1.804, 12.441, 19.739], [0.566, 3.814, 21.631], [1.258, 7.068, 21.492], [-2.86, 7.642, 21.451], [-2.233, 10.86, 21.558], [-0.011, 0.555, 21.673], [1.389, 2.029, 21.587], [1.976, 5.214, 21.559], [-2.093, 5.812, 21.526], [-1.44, 9.06, 21.576], [-5.581, 9.593, 21.55], [-4.199, 11.077, 21.489], [2.783, 3.428, 21.642], [-1.386, 3.973, 21.549], [-0.672, 7.225, 21.432], [-0.081, 10.507, 21.532]]}, "structure_relaxed_in_r2scan": {"lattice_angstrom": [[4.718, 2.724, 0.0], [-6.291, 10.896, 0.0], [-0.879, -2.506, 36.91]], "species": ["H", "H", "H", "H", "H", "H", "H", "Hf", "Hf", "Hf", "H", "Hf", "H", "Hf", "H", "H", "H", "H", "H", "H", "H", "H", "H", "H", "Hf", "Hf", "Hf", "Hf", "Hf", "Ga", "Hf", "H", "N", "N", "N", "N", "N", "Ga", "Ga", "N", "Ga", "Ga", "Ga", "N", "N", "Ga", "N", "N", "N", "Ga", "N", "N", "Ga", "Al", "Al", "Al", "Al", "Al", "Al", "Al", "Al", "N", "N", "N", "N", "N", "N", "N", "N", "Ga", "Ga", "Ga", "Ga", "Ga", "Ga", "Ga", "Ga", "N", "N", "N", "N", "N", "N", "N", "N", "Al", "Al", "Al", "Al", "Al", "Al", "Al", "Al", "N", "N", "N", "N", "N", "N", "N", "N", "Ga", "Ga", "Ga", "Ga", "Ga", "Ga", "Ga", "Ga", "N", "N", "N", "N", "N", "N", "N", "N", "Al", "Al", "Al", "Al", "Al", "Al", "Al", "Al", "N", "N", "N", "N", "N", "N", "N", "N", "Ga", "Ga", "Ga", "Ga", "Ga", "Ga", "Ga", "Ga", "N", "N", "N", "N", "N", "N", "N", "N", "Al", "Al", "Al", "Al", "Al", "Al", "Al", "Al", "N", "N", "N", "N", "N", "N", "N", "N", "Hf", "Hf", "Hf", "H", "H", "H", "H", "Hf", "H", "Hf", "H", "H", "H", "H", "H", "H", "H", "H", "H", "H", "Hf", "Hf", "H", "Hf", "Hf", "H", "Hf", "H", "H", "H", "H", "H", "H", "H", "H", "Hf", "Hf", "Hf", "Hf", "Hf", "H", "H", "H", "H", "H", "H", "H", "H", "H", "H", "Hf", "Hf", "Hf", "Hf", "Hf", "H", "H", "H", "H", "H", "H", "H", "H", "H", "H", "Hf", "Hf", "Hf", "Hf", "Hf", "H", "H", "H", "H", "H", "H", "H", "H", "H", "H", "Hf", "Hf", "Hf", "Hf", "Hf", "H", "H", "H", "H", "H"], "cartesian_positions_angstrom": [[-0.835, 9.69, -13.893], [0.545, 1.25, -13.711], [1.842, 7.739, -13.608], [-0.819, 4.787, -13.689], [-1.589, 11.721, -13.677], [-3.741, 11.927, -13.614], [1.365, 4.818, -13.606], [3.813, 2.57, -13.504], [0.28, 6.48, -13.498], [-3.452, 6.896, -13.494], [-2.095, 8.292, -13.597], [-2.838, 10.123, -13.549], [-4.294, 8.739, -13.555], [0.131, 3.12, -13.148], [2.068, 3.085, -12.515], [0.148, 8.163, -12.343], [-1.749, 6.523, -12.36], [4.084, 4.034, -12.143], [1.287, 6.458, -11.796], [0.31, 4.735, -11.953], [-2.636, 12.761, -11.735], [-1.768, 10.159, -11.821], [-4.915, 10.443, -11.79], [-1.25, 3.583, -11.771], [2.263, 4.807, -11.643], [-1.594, 8.135, -10.979], [-4.701, 8.263, -10.941], [-0.098, 0.283, -10.425], [-3.058, 5.454, -10.822], [0.988, 2.749, -10.206], [-3.271, 11.076, -10.658], [1.666, 6.414, -9.609], [0.004, 9.095, -9.927], [2.764, 3.705, -9.898], [-1.609, 6.442, -9.887], [-3.155, 9.14, -9.879], [-1.561, 11.916, -9.812], [3.055, 3.672, -7.9], [-1.56, 6.353, -7.982], [-3.142, 10.88, -7.247], [-0.013, 9.085, -7.965], [-3.135, 9.071, -7.925], [-1.571, 11.807, -7.867], [-3.154, 5.458, -7.294], [4.686, 2.762, -7.307], [1.565, 6.361, -7.918], [1.584, 2.684, -7.209], [3.133, 5.474, -7.272], [0.002, 5.411, -7.329], [1.596, 0.904, -8.022], [0.007, 10.892, -7.27], [-1.563, 8.164, -7.276], [0.016, 3.56, -8.036], [0.003, 10.893, -5.375], [-3.152, 10.895, -5.365], [1.571, 8.176, -5.393], [-1.567, 8.168, -5.386], [3.145, 5.459, -5.379], [0.0, 5.433, -5.411], [-0.006, 0.019, -5.39], [1.573, 2.716, -5.355], [-1.572, 11.815, -4.815], [-4.722, 11.796, -4.792], [0.002, 9.08, -4.804], [-3.141, 9.075, -4.802], [1.565, 6.358, -4.816], [-1.568, 6.349, -4.817], [3.146, 3.643, -4.799], [-0.001, 3.633, -4.8], [-1.573, 11.804, -2.846], [-4.718, 11.804, -2.846], [0.0, 9.08, -2.846], [-3.145, 9.08, -2.846], [1.573, 6.356, -2.846], [-1.573, 6.356, -2.846], [3.145, 3.632, -2.846], [0.0, 3.632, -2.846], [0.0, 10.896, -2.178], [-3.145, 10.896, -2.178], [1.573, 8.172, -2.178], [-1.573, 8.172, -2.178], [3.145, 5.448, -2.178], [0.0, 5.448, -2.178], [0.0, 0.0, -2.178], [1.573, 2.724, -2.178], [0.0, 10.896, -0.286], [-3.145, 10.896, -0.286], [1.573, 8.172, -0.286], [-1.573, 8.172, -0.286], [3.145, 5.448, -0.286], [0.0, 5.448, -0.286], [0.0, 0.0, -0.286], [1.573, 2.724, -0.286], [-1.573, 11.804, 0.286], [-4.718, 11.804, 0.286], [0.0, 9.08, 0.286], [-3.145, 9.08, 0.286], [1.573, 6.356, 0.286], [-1.573, 6.356, 0.286], [3.145, 3.632, 0.286], [0.0, 3.632, 0.286], [-1.573, 11.804, 2.252], [-4.718, 11.804, 2.252], [0.0, 9.08, 2.252], [-3.145, 9.08, 2.252], [1.573, 6.356, 2.252], [-1.573, 6.356, 2.252], [3.145, 3.632, 2.252], [0.0, 3.632, 2.252], [0.0, 10.896, 2.919], [-3.145, 10.896, 2.919], [1.573, 8.172, 2.919], [-1.573, 8.172, 2.919], [3.145, 5.448, 2.919], [0.0, 5.448, 2.919], [0.0, 0.0, 2.919], [1.573, 2.724, 2.919], [-0.003, 10.89, 4.794], [-3.154, 10.898, 4.812], [1.585, 8.171, 4.814], [-1.562, 8.167, 4.797], [3.148, 5.444, 4.824], [0.011, 5.444, 4.826], [-0.014, 0.008, 4.809], [1.568, 2.729, 4.818], [-1.57, 11.808, 5.359], [-4.735, 11.81, 5.377], [0.007, 9.077, 5.381], [-3.142, 9.063, 5.344], [1.584, 6.36, 5.406], [-1.561, 6.363, 5.39], [3.135, 3.632, 5.424], [-0.002, 3.626, 5.416], [-3.143, 9.039, 7.275], [-1.579, 11.815, 7.305], [1.522, 0.919, 7.335], [0.026, 9.082, 7.334], [-1.537, 6.381, 7.349], [1.607, 6.368, 7.378], [0.0, 3.607, 7.396], [3.123, 3.627, 7.415], [-3.169, 10.862, 7.836], [0.022, 5.445, 7.99], [-0.007, 10.901, 7.979], [-1.558, 8.216, 8.016], [-3.106, 5.484, 8.012], [-1.587, 13.598, 8.041], [1.563, 2.698, 8.094], [3.141, 5.443, 8.106], [-3.216, 10.809, 9.651], [0.048, 5.463, 9.862], [-0.115, 10.897, 9.852], [-1.541, 8.256, 9.913], [-3.002, 5.54, 9.905], [-1.56, 13.514, 9.963], [3.104, 5.462, 10.044], [1.581, 2.631, 10.034], [-1.744, 11.647, 10.418], [-1.423, 6.492, 10.488], [1.518, 6.483, 10.51], [-4.647, 11.65, 10.496], [-3.224, 9.045, 10.533], [0.006, 3.662, 10.561], [3.177, 3.588, 10.597], [0.117, 9.118, 10.577], [0.136, 7.2, 12.193], [-3.159, 11.027, 12.299], [-3.66, 7.708, 12.378], [-3.048, 5.808, 12.637], [2.982, 5.377, 12.672], [-4.525, 9.535, 12.649], [2.332, 1.884, 12.714], [-0.19, 3.888, 12.7], [0.362, 1.978, 12.701], [3.543, 3.468, 12.709], [-2.372, 9.243, 12.724], [-1.876, 12.561, 12.704], [1.0, 5.479, 12.736], [-1.04, 5.664, 12.732], [-0.309, 8.991, 12.855], [-4.149, 11.066, 14.283], [-0.025, 10.545, 14.313], [-2.199, 10.926, 14.305], [-0.682, 7.283, 14.36], [1.253, 7.158, 14.327], [-5.531, 9.627, 14.315], [-2.063, 5.839, 14.364], [-2.824, 7.66, 14.352], [1.988, 5.349, 14.422], [1.376, 1.974, 14.412], [-1.322, 4.03, 14.421], [-1.428, 9.115, 14.362], [-0.008, 0.54, 14.433], [0.675, 3.831, 14.525], [2.701, 3.489, 14.535], [-4.552, 9.553, 16.145], [2.374, 1.934, 16.206], [3.001, 5.194, 16.21], [-1.077, 5.757, 16.173], [-0.446, 9.018, 16.174], [-3.806, 7.739, 16.135], [-3.191, 11.004, 16.141], [3.755, 3.366, 16.217], [-0.36, 3.929, 16.217], [0.302, 7.2, 16.154], [-3.061, 5.93, 16.163], [-2.446, 9.182, 16.16], [-1.804, 12.442, 16.157], [0.393, 2.101, 16.212], [1.017, 5.367, 16.222], [-2.822, 7.649, 17.928], [-2.195, 10.925, 17.942], [0.024, 0.568, 17.999], [0.652, 3.836, 17.993], [1.286, 7.105, 17.933], [-2.073, 5.83, 17.953], [-1.456, 9.101, 17.935], [-5.538, 9.642, 17.953], [1.39, 2.012, 17.992], [2.021, 5.279, 17.987], [-1.334, 4.005, 17.997], [-0.707, 7.278, 17.929], [-0.088, 10.538, 17.921], [-4.166, 11.083, 17.95], [2.759, 3.455, 17.998], [-1.073, 5.732, 19.712], [-0.458, 9.003, 19.722], [-4.553, 9.555, 19.75], [2.378, 1.923, 19.776], [3.003, 5.195, 19.77], [-0.334, 3.902, 19.79], [0.292, 7.186, 19.719], [-3.817, 7.73, 19.721], [-3.177, 10.995, 19.767], [3.742, 3.374, 19.8], [0.408, 2.08, 19.792], [1.015, 5.358, 19.762], [-3.068, 5.91, 19.696], [-2.436, 9.173, 19.733], [-1.811, 12.446, 19.733], [0.575, 3.822, 21.65], [1.275, 7.086, 21.466], [-2.83, 7.678, 21.428], [-2.234, 10.891, 21.573], [-0.001, 0.587, 21.655], [1.413, 2.047, 21.617], [1.983, 5.227, 21.56], [-2.066, 5.838, 21.521], [-1.422, 9.108, 21.544], [-5.584, 9.623, 21.573], [-4.199, 11.079, 21.517], [2.788, 3.445, 21.605], [-1.387, 3.981, 21.526], [-0.673, 7.272, 21.407], [-0.065, 10.537, 21.546]]}}, {"contact_face": "(100)", "contact_strains_percent": [4.0, -3.4], "area_angstrom2": 60.0, "formula": "H61Al28Ga28Hf32N62", "electron_barrier_eV": 1.6, "hole_barrier_eV": 2.59, "interface_energy_J_per_m2": 1.19, "rough_electron_barrier_at_the_opposite_face_eV": 0.93, "depth_of_the_deepest_atom_whose_bonding_differs_from_the_bulks_angstrom": 5.2, "k_mesh": [4, 4, 1], "largest_force_eV_per_angstrom": 0.118, "relaxation_settled": true, "thickest_mixed_layer_angstrom": 1.7, "contact_atoms": 93, "contact_atoms_over_3.6_angstrom_from_the_semiconductors": 54, "structure_from_the_learned_potential": {"lattice_angstrom": [[6.291, 5.448, 0.0], [-7.864, 2.724, 0.0], [-3.383, -0.989, 36.315]], "species": ["H", "H", "H", "H", "H", "H", "H", "H", "H", "H", "Hf", "Hf", "Hf", "Hf", "H", "H", "Hf", "N", "N", "N", "H", "N", "Hf", "N", "Hf", "Hf", "H", "N", "Ga", "N", "N", "Ga", "Ga", "N", "N", "N", "Ga", "Ga", "Ga", "N", "Ga", "Al", "Al", "Al", "Al", "Al", "Al", "Al", "N", "N", "N", "N", "N", "N", "N", "Ga", "Ga", "Ga", "Ga", "Ga", "Ga", "Ga", "N", "N", "N", "N", "N", "N", "N", "Al", "Al", "Al", "Al", "Al", "Al", "Al", "N", "N", "N", "N", "N", "N", "N", "Ga", "Ga", "Ga", "Ga", "Ga", "Ga", "Ga", "N", "N", "N", "N", "N", "N", "N", "Al", "Al", "Al", "Al", "Al", "Al", "Al", "N", "N", "N", "N", "N", "N", "N", "Ga", "Ga", "Ga", "Ga", "Ga", "Ga", "Ga", "N", "N", "N", "N", "N", "N", "N", "Al", "Al", "Al", "Al", "Al", "Al", "Al", "N", "N", "N", "N", "N", "N", "N", "Hf", "Hf", "H", "H", "H", "H", "H", "H", "Hf", "Hf", "N", "H", "H", "H", "H", "Hf", "Hf", "Hf", "Hf", "H", "H", "H", "H", "H", "Hf", "Hf", "Hf", "Hf", "H", "H", "H", "H", "H", "H", "H", "H", "Hf", "Hf", "Hf", "Hf", "H", "H", "H", "H", "H", "H", "H", "H", "Hf", "Hf", "Hf", "Hf", "H", "H", "H", "H", "H", "H", "H", "H", "Hf", "Hf", "Hf", "Hf", "H", "H", "H", "H", "H", "H", "H", "H"], "cartesian_positions_angstrom": [[4.709, 6.364, -13.899], [-0.034, 7.028, -13.805], [-3.164, 4.116, -13.825], [2.35, 6.521, -13.742], [0.444, 1.366, -13.179], [2.664, 4.394, -13.345], [-4.878, 3.158, -13.263], [0.962, 3.383, -12.962], [-1.392, 5.57, -13.321], [-0.978, 3.018, -12.835], [-1.826, 7.639, -13.012], [-4.561, 5.148, -12.97], [-2.741, 2.07, -12.541], [0.83, 5.538, -12.881], [-3.206, 6.439, -12.02], [-5.949, 4.264, -11.752], [0.175, 2.387, -11.38], [-1.292, 0.853, -11.44], [-3.476, 3.775, -11.522], [-0.557, 6.681, -11.553], [2.593, 3.509, -11.333], [2.192, 6.329, -11.4], [-1.923, 5.091, -10.836], [-0.492, 3.786, -10.041], [-5.261, 2.558, -10.911], [3.685, 5.005, -10.553], [0.838, 1.236, -9.849], [-2.951, 6.188, -9.429], [-0.097, 3.732, -8.161], [-4.999, 2.686, -8.911], [3.14, 5.439, -8.443], [-1.818, 6.34, -7.799], [-6.48, 3.742, -8.253], [-1.663, 2.794, -7.344], [1.59, 2.791, -7.483], [-0.077, 5.513, -7.361], [1.538, 6.534, -7.802], [3.453, 3.43, -7.905], [-1.662, 0.977, -7.793], [-0.045, 0.068, -7.343], [-3.613, 3.396, -7.533], [-4.671, 2.706, -5.372], [-3.155, 5.461, -5.421], [-1.568, 2.772, -5.415], [-0.028, 5.435, -5.429], [0.035, 0.019, -5.421], [1.561, 2.714, -5.513], [3.126, 5.448, -5.045], [-6.27, 3.639, -4.875], [3.119, 3.626, -4.88], [-3.11, 3.658, -4.786], [-1.576, 6.379, -4.858], [-1.578, 0.919, -4.892], [0.016, 3.623, -4.877], [1.539, 6.326, -4.801], [-6.291, 3.632, -2.846], [3.145, 3.632, -2.846], [-3.145, 3.632, -2.846], [-1.573, 6.356, -2.846], [-1.573, 0.908, -2.846], [0.0, 3.632, -2.846], [1.573, 6.356, -2.846], [-4.718, 2.724, -2.178], [-3.145, 5.448, -2.178], [-1.573, 2.724, -2.178], [0.0, 5.448, -2.178], [0.0, 0.0, -2.178], [1.573, 2.724, -2.178], [3.145, 5.448, -2.178], [-4.718, 2.724, -0.286], [-3.145, 5.448, -0.286], [-1.573, 2.724, -0.286], [0.0, 5.448, -0.286], [0.0, 0.0, -0.286], [1.573, 2.724, -0.286], [3.145, 5.448, -0.286], [-6.291, 3.632, 0.286], [3.145, 3.632, 0.286], [-3.145, 3.632, 0.286], [-1.573, 6.356, 0.286], [-1.573, 0.908, 0.286], [0.0, 3.632, 0.286], [1.573, 6.356, 0.286], [-6.291, 3.632, 2.252], [3.145, 3.632, 2.252], [-3.145, 3.632, 2.252], [-1.573, 6.356, 2.252], [-1.573, 0.908, 2.252], [0.0, 3.632, 2.252], [1.573, 6.356, 2.252], [-4.718, 2.724, 2.919], [-3.145, 5.448, 2.919], [-1.573, 2.724, 2.919], [0.0, 5.448, 2.919], [0.0, 0.0, 2.919], [1.573, 2.724, 2.919], [3.145, 5.448, 2.919], [-4.718, 2.724, 4.803], [-3.149, 5.455, 4.805], [-1.574, 2.727, 4.809], [0.006, 5.444, 4.81], [-0.001, -0.001, 4.81], [1.582, 2.726, 4.806], [3.143, 5.448, 4.807], [-6.287, 3.634, 5.387], [3.147, 3.639, 5.419], [-3.155, 3.642, 5.387], [-1.571, 6.347, 5.384], [-1.582, 0.906, 5.382], [0.01, 3.622, 5.388], [1.576, 6.36, 5.406], [-6.28, 3.634, 7.328], [-1.56, 6.332, 7.325], [-3.16, 3.67, 7.328], [-1.609, 0.91, 7.324], [0.021, 3.595, 7.334], [1.576, 6.363, 7.361], [3.15, 3.653, 7.386], [6.282, 5.444, 7.939], [-1.602, 2.737, 7.957], [0.015, 5.411, 7.997], [-4.713, 2.743, 8.056], [1.601, 2.697, 8.065], [-3.135, 5.473, 8.069], [3.129, 5.47, 8.094], [6.198, 5.439, 9.766], [-1.611, 2.743, 9.811], [0.018, 5.28, 9.849], [-4.664, 2.789, 9.916], [-3.102, 5.518, 9.954], [1.597, 2.703, 9.954], [3.13, 5.547, 10.002], [-0.022, 3.467, 10.443], [-1.534, 0.974, 10.462], [-1.437, 6.37, 10.476], [1.449, 6.417, 10.578], [-3.122, 3.708, 10.573], [3.154, 3.69, 10.573], [-6.403, 3.521, 10.61], [-0.058, 7.203, 11.897], [-0.264, 1.784, 12.228], [-2.039, 7.818, 12.514], [2.9, 5.845, 12.713], [-0.868, 3.794, 12.699], [-2.917, 5.984, 12.734], [-4.695, 3.116, 12.748], [-2.259, 2.072, 12.759], [3.025, 3.901, 12.694], [-2.826, 3.979, 12.735], [1.343, 2.841, 12.996], [-6.867, 3.099, 13.299], [-0.251, 6.166, 14.122], [-1.015, 0.832, 14.304], [2.008, 4.884, 14.357], [0.14, 4.107, 14.35], [-5.549, 4.07, 14.31], [-2.128, 6.95, 14.343], [-3.052, 1.306, 14.399], [-4.993, 2.03, 14.453], [-1.856, 4.844, 14.399], [3.844, 4.73, 14.407], [-3.522, 3.344, 14.481], [1.2, 2.728, 15.397], [-2.69, 4.164, 16.134], [0.445, 6.862, 16.111], [2.827, 4.109, 16.124], [-0.343, 1.483, 16.117], [-0.744, 3.514, 16.114], [2.4, 6.153, 16.176], [-3.048, 6.176, 16.063], [-6.246, 3.447, 16.12], [-4.64, 4.807, 16.078], [-1.48, 7.623, 16.13], [0.855, 4.824, 16.185], [-2.299, 2.133, 16.158], [0.007, 4.177, 17.912], [-3.102, 1.452, 17.902], [-2.33, 6.898, 17.823], [-5.455, 4.172, 17.842], [1.971, 3.476, 17.852], [-1.158, 0.766, 17.858], [-0.395, 6.185, 17.842], [-3.52, 3.471, 17.854], [-1.929, 4.868, 17.885], [-5.041, 2.156, 17.808], [3.596, 4.861, 17.854], [0.44, 2.148, 17.888], [2.789, 4.202, 19.61], [-0.427, 1.471, 19.657], [0.422, 6.938, 19.54], [-2.76, 4.152, 19.646], [-3.134, 6.196, 19.547], [-6.341, 3.498, 19.515], [2.369, 6.224, 19.656], [-0.807, 3.489, 19.656], [0.846, 4.899, 19.592], [-2.383, 2.124, 19.73], [-1.529, 7.635, 19.521], [-4.671, 4.905, 19.556], [-2.332, 6.959, 21.257], [-5.521, 4.159, 21.248], [-3.256, 1.431, 21.498], [0.042, 4.239, 21.347], [-0.403, 6.254, 21.124], [-3.55, 3.497, 21.418], [-1.199, 0.852, 21.48], [1.996, 3.466, 21.36], [3.521, 4.856, 21.356], [0.403, 2.173, 21.378], [-5.134, 2.145, 21.273], [-1.979, 4.838, 21.294]]}, "structure_relaxed_in_r2scan": {"lattice_angstrom": [[6.291, 5.448, 0.0], [-7.864, 2.724, 0.0], [-3.521, -1.029, 36.371]], "species": ["H", "H", "H", "H", "H", "H", "H", "H", "H", "H", "Hf", "Hf", "Hf", "Hf", "H", "H", "Hf", "N", "N", "N", "H", "N", "Hf", "N", "Hf", "Hf", "H", "N", "Ga", "N", "N", "Ga", "Ga", "N", "N", "N", "Ga", "Ga", "Ga", "N", "Ga", "Al", "Al", "Al", "Al", "Al", "Al", "Al", "N", "N", "N", "N", "N", "N", "N", "Ga", "Ga", "Ga", "Ga", "Ga", "Ga", "Ga", "N", "N", "N", "N", "N", "N", "N", "Al", "Al", "Al", "Al", "Al", "Al", "Al", "N", "N", "N", "N", "N", "N", "N", "Ga", "Ga", "Ga", "Ga", "Ga", "Ga", "Ga", "N", "N", "N", "N", "N", "N", "N", "Al", "Al", "Al", "Al", "Al", "Al", "Al", "N", "N", "N", "N", "N", "N", "N", "Ga", "Ga", "Ga", "Ga", "Ga", "Ga", "Ga", "N", "N", "N", "N", "N", "N", "N", "Al", "Al", "Al", "Al", "Al", "Al", "Al", "N", "N", "N", "N", "N", "N", "N", "Hf", "Hf", "H", "H", "H", "H", "H", "H", "Hf", "Hf", "N", "H", "H", "H", "H", "Hf", "Hf", "Hf", "Hf", "H", "H", "H", "H", "H", "Hf", "Hf", "Hf", "Hf", "H", "H", "H", "H", "H", "H", "H", "H", "Hf", "Hf", "Hf", "Hf", "H", "H", "H", "H", "H", "H", "H", "H", "Hf", "Hf", "Hf", "Hf", "H", "H", "H", "H", "H", "H", "H", "H", "Hf", "Hf", "Hf", "Hf", "H", "H", "H", "H", "H", "H", "H", "H"], "cartesian_positions_angstrom": [[4.486, 5.764, -13.638], [0.269, 7.382, -13.583], [-2.666, 4.333, -13.562], [2.589, 6.169, -13.796], [-0.042, 1.559, -13.356], [2.881, 4.205, -13.388], [-4.333, 3.039, -13.551], [0.869, 3.407, -13.158], [-1.078, 5.757, -13.628], [-1.188, 3.391, -12.265], [-1.651, 7.693, -13.043], [-4.418, 4.972, -13.012], [-2.636, 2.083, -12.659], [0.865, 5.519, -13.088], [-3.105, 6.31, -12.12], [-6.064, 3.87, -12.111], [0.26, 2.421, -11.421], [-1.174, 0.831, -11.468], [-3.516, 3.674, -11.497], [-0.529, 6.553, -11.59], [2.52, 3.222, -11.386], [2.27, 6.296, -11.607], [-1.823, 4.948, -10.845], [-0.406, 3.712, -9.979], [-5.195, 2.422, -10.898], [3.71, 4.949, -10.746], [1.038, 1.286, -9.898], [-2.868, 6.053, -9.448], [-0.122, 3.6, -8.107], [-5.031, 2.495, -8.884], [3.065, 5.313, -8.858], [-1.707, 6.38, -7.932], [-6.455, 3.688, -8.236], [-1.687, 2.669, -7.321], [1.616, 2.736, -7.458], [-0.083, 5.439, -7.35], [1.621, 6.284, -7.906], [3.484, 3.5, -7.912], [-1.937, 0.725, -7.565], [-0.055, 0.048, -7.354], [-3.595, 3.324, -7.54], [-4.673, 2.715, -5.325], [-3.191, 5.48, -5.39], [-1.566, 2.738, -5.404], [-0.017, 5.439, -5.422], [0.015, 0.012, -5.424], [1.577, 2.713, -5.495], [3.148, 5.471, -5.358], [-6.274, 3.631, -4.854], [3.105, 3.636, -4.813], [-3.11, 3.666, -4.774], [-1.586, 6.363, -4.85], [-1.545, 0.927, -4.792], [0.015, 3.625, -4.862], [1.546, 6.342, -4.781], [-6.291, 3.632, -2.846], [3.145, 3.632, -2.846], [-3.145, 3.632, -2.846], [-1.573, 6.356, -2.846], [-1.573, 0.908, -2.846], [0.0, 3.632, -2.846], [1.573, 6.356, -2.846], [-4.718, 2.724, -2.178], [-3.145, 5.448, -2.178], [-1.573, 2.724, -2.178], [0.0, 5.448, -2.178], [0.0, 0.0, -2.178], [1.573, 2.724, -2.178], [3.145, 5.448, -2.178], [-4.718, 2.724, -0.286], [-3.145, 5.448, -0.286], [-1.573, 2.724, -0.286], [0.0, 5.448, -0.286], [0.0, 0.0, -0.286], [1.573, 2.724, -0.286], [3.145, 5.448, -0.286], [-6.291, 3.632, 0.286], [3.145, 3.632, 0.286], [-3.145, 3.632, 0.286], [-1.573, 6.356, 0.286], [-1.573, 0.908, 0.286], [0.0, 3.632, 0.286], [1.573, 6.356, 0.286], [-6.291, 3.632, 2.252], [3.145, 3.632, 2.252], [-3.145, 3.632, 2.252], [-1.573, 6.356, 2.252], [-1.573, 0.908, 2.252], [0.0, 3.632, 2.252], [1.573, 6.356, 2.252], [-4.718, 2.724, 2.919], [-3.145, 5.448, 2.919], [-1.573, 2.724, 2.919], [0.0, 5.448, 2.919], [0.0, 0.0, 2.919], [1.573, 2.724, 2.919], [3.145, 5.448, 2.919], [-4.718, 2.725, 4.81], [-3.149, 5.456, 4.812], [-1.574, 2.728, 4.818], [0.006, 5.444, 4.817], [-0.002, -0.002, 4.817], [1.581, 2.726, 4.814], [3.141, 5.45, 4.814], [-6.286, 3.633, 5.376], [3.148, 3.641, 5.409], [-3.155, 3.645, 5.38], [-1.57, 6.348, 5.377], [-1.581, 0.907, 5.372], [0.009, 3.625, 5.381], [1.574, 6.363, 5.399], [-6.281, 3.634, 7.331], [-1.554, 6.333, 7.337], [-3.166, 3.672, 7.338], [-1.6, 0.908, 7.33], [0.021, 3.606, 7.347], [1.571, 6.367, 7.373], [3.153, 3.654, 7.391], [6.286, 5.444, 7.926], [-1.602, 2.737, 7.932], [0.015, 5.416, 7.995], [-4.717, 2.746, 8.038], [1.601, 2.7, 8.031], [-3.13, 5.476, 8.055], [3.133, 5.472, 8.065], [6.245, 5.415, 9.782], [-1.606, 2.748, 9.8], [0.017, 5.325, 9.893], [-4.712, 2.779, 9.934], [-3.078, 5.535, 9.968], [1.576, 2.687, 9.94], [3.124, 5.568, 9.988], [-0.026, 3.486, 10.413], [-1.518, 0.964, 10.432], [-1.435, 6.386, 10.481], [1.465, 6.42, 10.55], [-3.128, 3.702, 10.538], [3.146, 3.689, 10.524], [-6.401, 3.549, 10.574], [-0.022, 7.221, 12.102], [-0.278, 1.738, 12.185], [-1.917, 7.701, 12.556], [2.844, 5.835, 12.668], [-0.89, 3.752, 12.664], [-3.045, 5.929, 12.667], [-4.8, 3.373, 12.591], [-2.317, 2.014, 12.669], [2.943, 3.944, 12.594], [-2.82, 3.914, 12.675], [1.304, 2.881, 12.924], [-6.84, 3.299, 13.138], [-0.339, 6.132, 14.113], [-1.085, 0.718, 14.26], [1.925, 4.869, 14.364], [0.114, 4.013, 14.316], [-5.576, 4.129, 14.28], [-2.281, 6.789, 14.314], [-3.091, 1.26, 14.341], [-5.064, 1.948, 14.304], [-1.9, 4.736, 14.373], [3.75, 4.684, 14.334], [-3.56, 3.292, 14.425], [1.158, 2.678, 15.399], [-2.714, 4.068, 16.102], [0.38, 6.816, 16.036], [2.803, 4.079, 16.054], [-0.369, 1.384, 16.031], [-0.769, 3.426, 16.079], [2.369, 6.102, 16.1], [-3.102, 6.089, 16.081], [-6.266, 3.358, 16.067], [-4.662, 4.757, 16.074], [-1.532, 7.541, 16.048], [0.815, 4.798, 16.121], [-2.32, 2.053, 16.084], [0.024, 4.1, 17.856], [-3.11, 1.36, 17.81], [-2.304, 6.826, 17.801], [-5.497, 4.045, 17.804], [1.978, 3.373, 17.8], [-1.153, 0.671, 17.801], [-0.367, 6.116, 17.82], [-3.54, 3.362, 17.803], [-1.926, 4.79, 17.823], [-5.074, 2.047, 17.786], [3.598, 4.781, 17.821], [0.418, 2.066, 17.805], [2.772, 4.112, 19.551], [-0.379, 1.353, 19.578], [0.473, 6.823, 19.582], [-2.752, 4.073, 19.56], [-3.147, 6.115, 19.474], [-6.3, 3.356, 19.499], [2.421, 6.133, 19.603], [-0.804, 3.385, 19.512], [0.838, 4.796, 19.567], [-2.317, 2.071, 19.542], [-1.506, 7.522, 19.487], [-4.679, 4.814, 19.482], [-2.355, 6.854, 21.198], [-5.496, 4.082, 21.214], [-3.036, 1.416, 21.347], [-0.009, 4.027, 21.307], [-0.398, 6.123, 21.155], [-3.52, 3.424, 21.314], [-1.129, 0.71, 21.471], [1.993, 3.387, 21.31], [3.536, 4.804, 21.299], [0.431, 2.006, 21.33], [-5.038, 2.018, 21.334], [-2.032, 4.8, 21.218]]}}, {"contact_face": "(100)", "contact_strains_percent": [2.8, -2.2], "area_angstrom2": 60.0, "formula": "H63Al32Ga28Hf32N65", "electron_barrier_eV": 1.75, "hole_barrier_eV": 2.44, "interface_energy_J_per_m2": 1.11, "rough_electron_barrier_at_the_opposite_face_eV": 0.42, "k_mesh": [6, 2, 1], "largest_force_eV_per_angstrom": 0.139, "relaxation_settled": true, "thickest_mixed_layer_angstrom": 1.6, "contact_atoms": 95, "contact_atoms_over_3.6_angstrom_from_the_semiconductors": 64, "structure_from_the_learned_potential": {"lattice_angstrom": [[4.718, 2.724, 0.0], [-7.864, 8.172, 0.0], [-2.958, 2.521, 37.385]], "species": ["H", "H", "H", "H", "H", "H", "H", "Hf", "H", "Hf", "Hf", "Hf", "H", "H", "H", "Hf", "H", "H", "Hf", "H", "N", "N", "H", "H", "Hf", "Hf", "Al", "Al", "N", "N", "N", "N", "N", "N", "N", "Al", "Al", "Al", "Ga", "Ga", "N", "N", "Ga", "Ga", "N", "N", "N", "N", "Ga", "N", "Ga", "Ga", "Al", "Al", "Al", "Al", "Al", "Al", "Al", "N", "N", "N", "N", "N", "N", "N", "Ga", "Ga", "Ga", "Ga", "Ga", "Ga", "Ga", "N", "N", "N", "N", "N", "N", "N", "Al", "Al", "Al", "Al", "Al", "Al", "Al", "N", "N", "N", "N", "N", "N", "N", "Ga", "Ga", "Ga", "Ga", "Ga", "Ga", "Ga", "N", "N", "N", "N", "N", "N", "N", "Al", "Al", "Al", "Al", "Al", "Al", "Al", "N", "N", "N", "N", "N", "N", "N", "Ga", "Ga", "Ga", "Ga", "Ga", "Ga", "Ga", "N", "N", "N", "N", "N", "N", "N", "Al", "Al", "Al", "Al", "Al", "Al", "Hf", "N", "N", "N", "N", "N", "N", "N", "Hf", "Hf", "H", "H", "H", "H", "H", "Hf", "H", "H", "H", "Hf", "H", "H", "Hf", "Hf", "Hf", "H", "H", "H", "H", "H", "Hf", "Hf", "Hf", "Hf", "H", "H", "H", "H", "H", "H", "H", "H", "Hf", "Hf", "Hf", "Hf", "H", "H", "H", "H", "H", "H", "H", "H", "Hf", "Hf", "Hf", "Hf", "H", "H", "H", "H", "H", "H", "H", "H", "Hf", "Hf", "Hf", "Hf", "H", "H", "H", "H", "H", "H", "H", "H"], "cartesian_positions_angstrom": [[-0.475, 0.624, -14.531], [-5.179, 7.642, -14.687], [-2.136, 6.122, -14.612], [-4.401, 9.542, -14.555], [0.09, 2.741, -14.503], [-2.862, 3.869, -14.562], [-1.175, 8.213, -14.785], [-0.148, 6.473, -14.456], [0.855, 4.702, -14.442], [-3.152, 7.914, -14.584], [-1.866, 2.078, -14.181], [1.46, 1.2, -14.265], [1.915, 2.906, -13.129], [-3.622, 7.008, -12.937], [-2.795, 9.117, -13.042], [-5.514, 6.488, -13.117], [-0.43, 5.637, -12.704], [0.557, 7.68, -13.044], [0.161, 3.812, -12.788], [-1.583, 7.37, -13.203], [-0.632, 1.871, -12.356], [-6.026, 8.416, -12.454], [-1.78, 4.004, -12.14], [1.701, 4.955, -12.458], [-3.174, 5.288, -11.255], [0.013, 0.203, -11.253], [-1.666, 2.655, -10.798], [-4.982, 8.256, -10.884], [-4.968, 6.341, -10.992], [-0.12, 3.662, -10.048], [-1.689, 6.328, -10.47], [-3.436, 9.12, -10.396], [-3.222, 3.623, -10.004], [3.042, 3.688, -9.96], [-6.402, 9.116, -9.911], [-1.756, 8.163, -10.338], [-0.178, 5.523, -9.893], [1.494, 2.772, -10.143], [-3.106, 3.792, -8.013], [-3.345, 9.167, -8.292], [-1.635, 8.36, -8.554], [-0.076, 5.563, -7.566], [3.118, 3.687, -7.996], [-6.365, 9.026, -7.947], [1.525, 2.736, -7.385], [-1.641, 2.762, -7.314], [-3.17, 5.543, -7.253], [-4.739, 8.199, -7.329], [-1.683, 6.783, -7.444], [-3.228, 10.865, -7.353], [-4.937, 6.289, -7.482], [-0.077, 3.643, -7.9], [-4.698, 8.227, -5.388], [-3.148, 5.435, -5.333], [-1.538, 8.15, -5.275], [-1.591, 2.719, -5.395], [0.002, 5.453, -5.429], [-0.008, -0.015, -5.423], [1.565, 2.726, -5.424], [-6.302, 9.089, -4.866], [-4.689, 6.401, -4.799], [-3.124, 9.087, -4.822], [-3.166, 3.618, -4.852], [-1.559, 6.302, -4.784], [3.137, 3.627, -4.86], [-0.009, 3.642, -4.895], [-6.291, 9.08, -2.846], [-4.718, 6.356, -2.846], [-3.145, 9.08, -2.846], [-3.145, 3.632, -2.846], [-1.573, 6.356, -2.846], [3.145, 3.632, -2.846], [0.0, 3.632, -2.846], [-4.718, 8.172, -2.178], [-3.145, 5.448, -2.178], [-1.573, 8.172, -2.178], [-1.573, 2.724, -2.178], [0.0, 5.448, -2.178], [0.0, 0.0, -2.178], [1.573, 2.724, -2.178], [-4.718, 8.172, -0.286], [-3.145, 5.448, -0.286], [-1.573, 8.172, -0.286], [-1.573, 2.724, -0.286], [0.0, 5.448, -0.286], [0.0, 0.0, -0.286], [1.573, 2.724, -0.286], [-6.291, 9.08, 0.286], [-4.718, 6.356, 0.286], [-3.145, 9.08, 0.286], [-3.145, 3.632, 0.286], [-1.573, 6.356, 0.286], [3.145, 3.632, 0.286], [0.0, 3.632, 0.286], [-6.291, 9.08, 2.252], [-4.718, 6.356, 2.252], [-3.145, 9.08, 2.252], [-3.145, 3.632, 2.252], [-1.573, 6.356, 2.252], [3.145, 3.632, 2.252], [0.0, 3.632, 2.252], [-4.718, 8.172, 2.919], [-3.145, 5.448, 2.919], [-1.573, 8.172, 2.919], [-1.573, 2.724, 2.919], [0.0, 5.448, 2.919], [0.0, 0.0, 2.919], [1.573, 2.724, 2.919], [-4.716, 8.166, 4.8], [-3.14, 5.452, 4.811], [-1.571, 8.178, 4.817], [-1.575, 2.728, 4.8], [0.002, 5.454, 4.806], [-0.001, -0.004, 4.797], [1.572, 2.72, 4.819], [-6.291, 9.058, 5.381], [-4.71, 6.359, 5.402], [-3.157, 9.081, 5.398], [-3.142, 3.635, 5.407], [-1.568, 6.36, 5.392], [3.155, 3.639, 5.385], [-0.013, 3.636, 5.38], [-6.294, 9.02, 7.324], [3.168, 3.636, 7.326], [-0.026, 3.647, 7.321], [-3.146, 3.649, 7.362], [-3.178, 9.087, 7.351], [-1.553, 6.368, 7.341], [-4.696, 6.372, 7.36], [1.566, 2.703, 7.851], [-1.581, 8.202, 7.971], [0.015, 5.444, 8.024], [-3.115, 5.467, 8.046], [4.708, 2.719, 8.072], [-1.585, 2.718, 8.082], [-4.726, 8.171, 8.093], [1.536, 2.671, 9.654], [-1.582, 8.207, 9.816], [-3.044, 5.577, 9.931], [0.013, 5.439, 9.919], [-3.168, 10.863, 9.984], [-4.763, 8.159, 10.013], [-1.622, 2.693, 10.215], [-1.444, 6.459, 10.467], [0.161, 3.624, 10.478], [-4.71, 6.31, 10.527], [1.51, 0.973, 10.525], [3.023, 3.378, 10.556], [-3.132, 9.045, 10.586], [-3.321, 3.811, 10.67], [-0.029, 7.502, 12.073], [1.799, 2.331, 12.277], [1.579, 4.275, 12.61], [-5.011, 8.699, 12.684], [-1.99, 7.319, 12.674], [-5.801, 6.562, 12.728], [3.762, 2.549, 12.725], [-3.042, 9.002, 12.712], [-2.891, 5.104, 12.713], [-0.088, 2.082, 12.775], [-0.48, 5.724, 13.019], [-2.262, 6.131, 14.197], [1.408, 1.206, 14.211], [-4.295, 5.859, 14.214], [-0.598, 0.928, 14.282], [-5.382, 7.616, 14.297], [0.842, 4.899, 14.273], [-3.402, 7.875, 14.336], [2.099, 3.215, 14.31], [-2.643, 10.085, 14.362], [-1.866, 2.516, 14.349], [-1.126, 4.461, 14.349], [-4.64, 4.87, 15.951], [-1.483, 3.526, 16.001], [-3.033, 8.963, 16.042], [1.711, 2.19, 15.977], [-2.648, 5.206, 16.001], [0.531, 3.89, 15.996], [-5.766, 6.572, 16.032], [3.705, 2.509, 16.001], [-1.903, 7.247, 15.991], [1.243, 5.91, 15.985], [-5.02, 8.654, 16.049], [-0.28, 1.892, 16.038], [-2.273, 6.237, 17.727], [0.884, 4.918, 17.739], [-5.413, 7.602, 17.752], [-0.674, 0.825, 17.705], [-0.282, 6.597, 17.729], [-1.838, 2.512, 17.756], [-3.422, 7.918, 17.739], [1.326, 1.138, 17.712], [-4.27, 5.886, 17.742], [-1.099, 4.573, 17.748], [-2.682, 10.006, 17.75], [2.051, 3.237, 17.705], [-4.656, 4.875, 19.504], [-1.478, 3.575, 19.481], [-3.074, 8.948, 19.465], [1.69, 2.2, 19.406], [-2.666, 5.227, 19.461], [0.524, 3.891, 19.439], [-5.802, 6.551, 19.457], [3.681, 2.5, 19.405], [-1.923, 7.251, 19.475], [1.253, 5.946, 19.453], [-5.064, 8.642, 19.467], [-0.295, 1.913, 19.37], [-2.37, 6.217, 21.198], [0.878, 4.944, 21.194], [-5.44, 7.545, 21.201], [-0.649, 0.902, 21.058], [-0.337, 6.59, 21.256], [-1.828, 2.6, 21.24], [-3.459, 7.927, 21.201], [1.342, 1.148, 21.092], [-4.341, 5.817, 21.283], [-1.116, 4.579, 21.211], [-2.703, 10.017, 21.135], [2.077, 3.289, 21.068]]}, "structure_relaxed_in_r2scan": {"lattice_angstrom": [[4.718, 2.724, 0.0], [-7.864, 8.172, 0.0], [-2.913, 2.742, 37.217]], "species": ["H", "H", "H", "H", "H", "H", "H", "Hf", "H", "Hf", "Hf", "Hf", "H", "H", "H", "Hf", "H", "H", "Hf", "H", "N", "N", "H", "H", "Hf", "Hf", "Al", "Al", "N", "N", "N", "N", "N", "N", "N", "Al", "Al", "Al", "Ga", "Ga", "N", "N", "Ga", "Ga", "N", "N", "N", "N", "Ga", "N", "Ga", "Ga", "Al", "Al", "Al", "Al", "Al", "Al", "Al", "N", "N", "N", "N", "N", "N", "N", "Ga", "Ga", "Ga", "Ga", "Ga", "Ga", "Ga", "N", "N", "N", "N", "N", "N", "N", "Al", "Al", "Al", "Al", "Al", "Al", "Al", "N", "N", "N", "N", "N", "N", "N", "Ga", "Ga", "Ga", "Ga", "Ga", "Ga", "Ga", "N", "N", "N", "N", "N", "N", "N", "Al", "Al", "Al", "Al", "Al", "Al", "Al", "N", "N", "N", "N", "N", "N", "N", "Ga", "Ga", "Ga", "Ga", "Ga", "Ga", "Ga", "N", "N", "N", "N", "N", "N", "N", "Al", "Al", "Al", "Al", "Al", "Al", "Hf", "N", "N", "N", "N", "N", "N", "N", "Hf", "Hf", "H", "H", "H", "H", "H", "Hf", "H", "H", "H", "Hf", "H", "H", "Hf", "Hf", "Hf", "H", "H", "H", "H", "H", "Hf", "Hf", "Hf", "Hf", "H", "H", "H", "H", "H", "H", "H", "H", "Hf", "Hf", "Hf", "Hf", "H", "H", "H", "H", "H", "H", "H", "H", "Hf", "Hf", "Hf", "Hf", "H", "H", "H", "H", "H", "H", "H", "H", "Hf", "Hf", "Hf", "Hf", "H", "H", "H", "H", "H", "H", "H", "H"], "cartesian_positions_angstrom": [[-0.439, 0.416, -14.458], [-5.123, 7.406, -14.514], [-2.029, 5.87, -14.527], [-4.377, 9.284, -14.341], [0.292, 2.556, -14.358], [-2.76, 3.736, -14.406], [-1.125, 7.906, -14.668], [-0.03, 6.24, -14.398], [1.013, 4.527, -14.22], [-3.086, 7.622, -14.421], [-1.661, 2.009, -14.111], [1.443, 0.87, -13.901], [1.948, 2.518, -11.943], [-3.583, 6.691, -12.536], [-2.699, 8.804, -12.912], [-5.425, 6.105, -12.991], [-0.129, 5.378, -12.182], [0.662, 7.36, -12.76], [0.435, 3.545, -12.556], [-1.494, 6.983, -13.069], [-0.282, 1.489, -12.463], [-5.816, 8.019, -12.132], [-1.553, 3.717, -12.159], [2.013, 4.634, -12.206], [-3.298, 5.441, -10.878], [0.206, 0.073, -11.009], [-1.613, 2.616, -10.719], [-4.808, 8.153, -10.509], [-4.723, 6.399, -9.739], [0.004, 3.581, -10.031], [-1.592, 6.318, -9.917], [-3.179, 9.005, -10.03], [-3.167, 3.564, -9.984], [3.211, 3.671, -9.866], [-6.246, 9.126, -9.751], [-1.512, 8.141, -10.483], [-0.043, 5.428, -10.44], [1.694, 2.726, -10.252], [-3.136, 3.633, -7.982], [-3.169, 9.085, -8.017], [-1.604, 8.17, -7.298], [0.001, 5.445, -7.336], [3.192, 3.647, -7.936], [-6.294, 9.066, -7.843], [1.576, 2.753, -7.293], [-1.569, 2.741, -7.295], [-3.136, 5.416, -7.256], [-4.699, 8.19, -7.234], [-1.604, 6.35, -7.941], [-3.148, 10.869, -7.256], [-4.706, 6.367, -7.842], [-0.008, 3.622, -7.968], [-4.707, 8.18, -5.356], [-3.14, 5.434, -5.368], [-1.581, 8.168, -5.382], [-1.572, 2.728, -5.387], [0.002, 5.446, -5.405], [-0.002, -0.012, -5.367], [1.572, 2.737, -5.385], [-6.292, 9.088, -4.814], [-4.717, 6.352, -4.816], [-3.138, 9.077, -4.793], [-3.148, 3.62, -4.814], [-1.567, 6.35, -4.819], [3.147, 3.636, -4.816], [-0.003, 3.636, -4.821], [-6.291, 9.08, -2.846], [-4.718, 6.356, -2.846], [-3.145, 9.08, -2.846], [-3.145, 3.632, -2.846], [-1.573, 6.356, -2.846], [3.145, 3.632, -2.846], [0.0, 3.632, -2.846], [-4.718, 8.172, -2.178], [-3.145, 5.448, -2.178], [-1.573, 8.172, -2.178], [-1.573, 2.724, -2.178], [0.0, 5.448, -2.178], [0.0, 0.0, -2.178], [1.573, 2.724, -2.178], [-4.718, 8.172, -0.286], [-3.145, 5.448, -0.286], [-1.573, 8.172, -0.286], [-1.573, 2.724, -0.286], [0.0, 5.448, -0.286], [0.0, 0.0, -0.286], [1.573, 2.724, -0.286], [-6.291, 9.08, 0.286], [-4.718, 6.356, 0.286], [-3.145, 9.08, 0.286], [-3.145, 3.632, 0.286], [-1.573, 6.356, 0.286], [3.145, 3.632, 0.286], [0.0, 3.632, 0.286], [-6.291, 9.08, 2.252], [-4.718, 6.356, 2.252], [-3.145, 9.08, 2.252], [-3.145, 3.632, 2.252], [-1.573, 6.356, 2.252], [3.145, 3.632, 2.252], [0.0, 3.632, 2.252], [-4.718, 8.172, 2.919], [-3.145, 5.448, 2.919], [-1.573, 8.172, 2.919], [-1.573, 2.724, 2.919], [0.0, 5.448, 2.919], [0.0, 0.0, 2.919], [1.573, 2.724, 2.919], [-4.718, 8.167, 4.81], [-3.141, 5.451, 4.821], [-1.573, 8.178, 4.827], [-1.577, 2.727, 4.807], [-0.002, 5.451, 4.817], [-0.003, -0.004, 4.808], [1.569, 2.719, 4.833], [-6.292, 9.059, 5.375], [-4.711, 6.36, 5.39], [-3.159, 9.084, 5.387], [-3.142, 3.632, 5.39], [-1.569, 6.36, 5.381], [3.154, 3.64, 5.377], [-0.016, 3.634, 5.376], [-6.294, 9.021, 7.339], [3.166, 3.636, 7.339], [-0.037, 3.642, 7.342], [-3.151, 3.639, 7.362], [-3.178, 9.09, 7.359], [-1.555, 6.368, 7.353], [-4.701, 6.37, 7.366], [1.564, 2.704, 7.839], [-1.585, 8.203, 7.951], [0.011, 5.444, 8.002], [-3.122, 5.456, 8.008], [4.708, 2.721, 8.06], [-1.599, 2.713, 8.081], [-4.722, 8.17, 8.073], [1.542, 2.684, 9.659], [-1.568, 8.183, 9.824], [-3.063, 5.569, 9.913], [-0.011, 5.459, 9.929], [-3.161, 10.863, 10.006], [-4.755, 8.15, 10.023], [-1.634, 2.691, 10.24], [-1.484, 6.441, 10.416], [0.137, 3.63, 10.402], [-4.715, 6.304, 10.482], [1.527, 0.978, 10.49], [3.031, 3.38, 10.544], [-3.121, 9.042, 10.574], [-3.323, 3.813, 10.658], [0.061, 7.572, 12.178], [1.8, 2.24, 12.305], [1.298, 4.106, 12.579], [-4.94, 8.654, 12.64], [-1.9, 7.34, 12.68], [-5.745, 6.576, 12.681], [3.798, 2.518, 12.732], [-2.981, 8.991, 12.702], [-2.811, 5.165, 12.649], [-0.094, 1.946, 12.682], [-0.394, 5.743, 12.98], [-2.202, 6.117, 14.176], [1.474, 1.188, 14.228], [-4.241, 5.847, 14.21], [-0.514, 0.924, 14.279], [-5.312, 7.604, 14.265], [0.91, 4.884, 14.281], [-3.331, 7.88, 14.334], [2.203, 3.218, 14.307], [-2.581, 10.049, 14.368], [-1.8, 2.503, 14.288], [-1.059, 4.455, 14.295], [-4.582, 4.821, 15.926], [-1.407, 3.549, 15.972], [-2.967, 8.946, 16.012], [1.772, 2.19, 15.979], [-2.596, 5.194, 15.973], [0.595, 3.891, 15.999], [-5.702, 6.541, 15.989], [3.771, 2.502, 16.01], [-1.857, 7.23, 15.987], [1.328, 5.91, 15.986], [-4.964, 8.645, 16.021], [-0.219, 1.89, 16.038], [-2.227, 6.198, 17.715], [0.965, 4.925, 17.732], [-5.347, 7.571, 17.718], [-0.601, 0.826, 17.704], [-0.234, 6.568, 17.715], [-1.754, 2.52, 17.738], [-3.366, 7.887, 17.703], [1.397, 1.13, 17.703], [-4.224, 5.862, 17.722], [-1.029, 4.556, 17.726], [-2.617, 10.008, 17.715], [2.119, 3.232, 17.704], [-4.573, 4.847, 19.476], [-1.41, 3.569, 19.477], [-2.997, 8.929, 19.406], [1.76, 2.203, 19.401], [-2.592, 5.221, 19.474], [0.585, 3.872, 19.417], [-5.724, 6.529, 19.406], [3.755, 2.492, 19.411], [-1.851, 7.235, 19.452], [1.325, 5.924, 19.464], [-4.986, 8.639, 19.416], [-0.228, 1.904, 19.37], [-2.234, 6.216, 21.225], [0.936, 4.884, 21.208], [-5.337, 7.554, 21.138], [-0.586, 0.9, 21.07], [-0.226, 6.574, 21.252], [-1.774, 2.559, 21.202], [-3.363, 7.914, 21.134], [1.426, 1.122, 21.064], [-4.218, 5.831, 21.245], [-1.069, 4.536, 21.27], [-2.613, 9.976, 21.088], [2.142, 3.234, 21.101]]}}], "notes_on_the_results": {"notes": ["in cells 2 and 3 one or more of the contact's atoms have at least four N neighbours, as in their nitride, which the mixed layer's thickness can miss; the barrier is that of this reacted interface", "in cells 2 and 3 the two interfaces together hold much more N than the semiconductor's formula gives, as the search could add and remove atoms; a real contact with less N to draw on could have another barrier", "in 2 of its 3 cells the two crystals have mixed, so the interface isn't abrupt: the barrier there is that of the mixed layer found, and not of the contact's own crystal and face, and the interface energy includes the heat of that reaction, as far as this thin cell and short search let it go", "the search could add or remove atoms at the chemical potentials given, as if from a reservoir, and the interface energy includes what that gained; had the two crystals been their only source, with pure elements left over or the alloy's proportions shifted, the same cells would give 1.57 J/m², or less if those elements reacted in turn", "the learned potential has this contact's own cell up to 5% from r²SCAN's, so its choice of cells, and the strain energy that the interface energy rests on, are less sure"]}, "run_times": ["structure search with the learned potential PET-MAD, 3 runs (211 to 255 atoms): 724 to 1,601 s each on 16 vCPUs (AMD EPYC, Intel Xeon).", "r²SCAN relaxation in our DFT code, 3 runs (211 to 255 atoms): 526 to 1,449 s each on 16 vCPUs (AMD EPYC).", "r²SCAN single point in our DFT code (255 atoms): 2,839 s on 16 vCPUs (Intel Xeon).", "r²SCAN single point in our DFT code, 2 runs (211 to 220 atoms): 171 to 223 s each on 16 vCPUs (AMD EPYC)."]}